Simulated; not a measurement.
{"formula": "Zn3Fe9(PO4)8", "space_group": "P-1", "property": "electric field gradients and quadrupole couplings", "method": {"name": "r²SCAN+U (U = 2.5 eV on Fe)", "program": "dft", "known_error": "In our tests on 74 crystals, none a known magnet or with a U, 83 quadrupole couplings lay typically 10% from the measured ones, but small ones can be far off, and in four salts with nearly degenerate d orbitals Fe's Mössbauer splittings were mostly 1.6 to 3 times too large."}, "notes": ["The gradients are for atoms at rest. Vzz is the tensor's principal value of largest size. A coupling is the size of eQVzz/h, for the isotope's tabulated quadrupole moment Q (Stone, IAEA, INDC(NDS)-0833, 2021). A site's number counts its element's sites in the structure's order.", "The gradients are those of the magnetic state, whose order, uneven filling of the orbitals or slight distortion can give a site a gradient or an asymmetry that the structure's symmetry forbids. Where it makes a site's atoms differ, the largest is given. An NQR line leaves out the hyperfine field of that order, which would split it.", "The remaining notes are on the crystal's structure and ground state.", "In our tests on oxides, the gap in r²SCAN with a U missed measured ones by 0.5 eV on average, and was about as often too wide as too narrow.", "r²SCAN+U can choose the wrong magnetic order, or give one to a crystal that really has none."], "caution": "The crystal's structure or ground state is in some doubt; see the notes after the results.", "values": {"sites": {"Zn1": {"Vzz_1e21_V_per_m2": 4.46, "asymmetry": 0.16, "Vzz_axis": "at 83° to its shortest bond (to O)", "isotope": "67Zn", "quadrupole_coupling_size_MHz": 13.2, "highest_NQR_line_MHz": 3.93}, "Zn2": {"Vzz_1e21_V_per_m2": 4.17, "asymmetry": 0.26, "Vzz_axis": "at 83° to its shortest bond (to O)", "isotope": "67Zn", "quadrupole_coupling_size_MHz": 12.3, "highest_NQR_line_MHz": 3.64}, "Fe1": {"Vzz_1e21_V_per_m2": 16.6, "asymmetry": 0.15}, "Fe2": {"Vzz_1e21_V_per_m2": 16.5, "asymmetry": 0.36}, "Fe3": {"Vzz_1e21_V_per_m2": 16.8, "asymmetry": 0.34}, "Fe4": {"Vzz_1e21_V_per_m2": 16.8, "asymmetry": 0.4}, "Fe5": {"Vzz_1e21_V_per_m2": 16.9, "asymmetry": 0.39}, "P1": {"Vzz_1e21_V_per_m2": 2.35, "asymmetry": 0.07}, "P2": {"Vzz_1e21_V_per_m2": 2.27, "asymmetry": 0.18}, "P3": {"Vzz_1e21_V_per_m2": 2.32, "asymmetry": 0.09}, "P4": {"Vzz_1e21_V_per_m2": 2.29, "asymmetry": 0.07}, "O1": {"Vzz_1e21_V_per_m2": 7.9, "asymmetry": 0.34, "isotope": "17O", "quadrupole_coupling_size_MHz": 4.89, "highest_NQR_line_MHz": 1.44}, "O2": {"Vzz_1e21_V_per_m2": 7.88, "asymmetry": 0.33, "isotope": "17O", "quadrupole_coupling_size_MHz": 4.88, "highest_NQR_line_MHz": 1.43}, "O3": {"Vzz_1e21_V_per_m2": 7.94, "asymmetry": 0.31, "isotope": "17O", "quadrupole_coupling_size_MHz": 4.91, "highest_NQR_line_MHz": 1.45}, "O4": {"Vzz_1e21_V_per_m2": 7.78, "asymmetry": 0.27, "isotope": "17O", "quadrupole_coupling_size_MHz": 4.81, "highest_NQR_line_MHz": 1.42}, "O5": {"Vzz_1e21_V_per_m2": 8.8, "asymmetry": 0.46, "isotope": "17O", "quadrupole_coupling_size_MHz": 5.45, "highest_NQR_line_MHz": 1.57}, "O6": {"Vzz_1e21_V_per_m2": 8.65, "asymmetry": 0.55, "isotope": "17O", "quadrupole_coupling_size_MHz": 5.35, "highest_NQR_line_MHz": 1.52}, "O7": {"Vzz_1e21_V_per_m2": 8.85, "asymmetry": 0.51, "isotope": "17O", "quadrupole_coupling_size_MHz": 5.48, "highest_NQR_line_MHz": 1.57}, "O8": {"Vzz_1e21_V_per_m2": 8.86, "asymmetry": 0.51, "isotope": "17O", "quadrupole_coupling_size_MHz": 5.48, "highest_NQR_line_MHz": 1.57}, "O9": {"Vzz_1e21_V_per_m2": 8.41, "asymmetry": 0.67, "isotope": "17O", "quadrupole_coupling_size_MHz": 5.2, "highest_NQR_line_MHz": 1.45}, "O10": {"Vzz_1e21_V_per_m2": 8.45, "asymmetry": 0.67, "isotope": "17O", "quadrupole_coupling_size_MHz": 5.23, "highest_NQR_line_MHz": 1.46}, "O11": {"Vzz_1e21_V_per_m2": 8.45, "asymmetry": 0.66, "isotope": "17O", "quadrupole_coupling_size_MHz": 5.23, "highest_NQR_line_MHz": 1.47}, "O12": {"Vzz_1e21_V_per_m2": 8.37, "asymmetry": 0.52, "isotope": "17O", "quadrupole_coupling_size_MHz": 5.18, "highest_NQR_line_MHz": 1.48}, "O13": {"Vzz_1e21_V_per_m2": 8.57, "asymmetry": 0.66, "isotope": "17O", "quadrupole_coupling_size_MHz": 5.3, "highest_NQR_line_MHz": 1.48}, "O14": {"Vzz_1e21_V_per_m2": 8.51, "asymmetry": 0.66, "isotope": "17O", "quadrupole_coupling_size_MHz": 5.27, "highest_NQR_line_MHz": 1.48}, "O15": {"Vzz_1e21_V_per_m2": 8.53, "asymmetry": 0.64, "isotope": "17O", "quadrupole_coupling_size_MHz": 5.28, "highest_NQR_line_MHz": 1.48}, "O16": {"Vzz_1e21_V_per_m2": 8.45, "asymmetry": 0.66, "isotope": "17O", "quadrupole_coupling_size_MHz": 5.23, "highest_NQR_line_MHz": 1.46}}}, "structure": {"cell": {"a": 6.041, "b": 9.523, "c": 10.443, "alpha": 89.88, "beta": 89.14, "gamma": 89.81}, "sites": [["Zn", "1a", 0, 0, 0], ["Zn", "2i", -0.0006, 0.7499, 0.5003], ["Fe", "1c", 0, 0.5, 0], ["Fe", "2i", 0.2616, 0.2599, 0.7818], ["Fe", "2i", 0.265, 0.491, 0.2822], ["Fe", "2i", 0.2648, 0.9895, 0.283], ["Fe", "2i", 0.2654, 0.7607, 0.7817], ["P", "2i", 0.2372, 0.0352, 0.5987], ["P", "2i", 0.2367, 0.2134, 0.0994], ["P", "2i", 0.2372, 0.5353, 0.599], ["P", "2i", 0.2412, 0.7172, 0.0998], ["O", "2i", 0.0265, 0.6094, 0.6607], ["O", "2i", 0.0267, 0.1097, 0.6599], ["O", "2i", 0.0269, 0.1397, 0.1615], ["O", "2i", 0.0325, 0.6436, 0.1629], ["O", "2i", 0.2189, 0.3739, 0.1024], ["O", "2i", 0.2235, 0.8774, 0.1033], ["O", "2i", 0.2209, 0.3751, 0.6021], ["O", "2i", 0.2207, 0.8749, 0.602], ["O", "2i", 0.2463, 0.0949, 0.4616], ["O", "2i", 0.2458, 0.595, 0.4619], ["O", "2i", 0.2443, 0.1548, 0.9622], ["O", "2i", 0.2484, 0.6594, 0.9626], ["O", "2i", 0.4278, 0.5891, 0.6814], ["O", "2i", 0.4273, 0.0889, 0.6813], ["O", "2i", 0.428, 0.1601, 0.1817], ["O", "2i", 0.4326, 0.6615, 0.1811]], "relaxed_in": "r²SCAN+U (U = 2.5 eV on Fe)", "starting_structure": "a calculated one from the Materials Project"}, "ground_state": {"method": "r²SCAN+U", "program": "dft", "energy_above_hull_meV_per_atom": 6, "magnetic_order": "ferrimagnetic", "kind_of_order_is_decided_in_this_method": false}, "notes_on_the_results": {"notes": ["The remaining notes are on the crystal's structure and ground state.", "The magnetic order is undecided, since most of the net moment is that of Fe spins, alone or in chains or layers, on which the other spins' couplings largely cancel, and no order was obtained that differs only in that these alternate.", "The electrons with a U may settle in several states, and this is the lowest that a search found in this cell."]}, "run_times": {"this_property": ["r²SCAN+U single point with electric field gradients (52 atoms, 64 k-points, spin-polarised): 5.7 min on 16 vCPUs (AMD EPYC)."]}}